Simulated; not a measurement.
{"formula": "CsZnMnF6", "space_group": "Imma", "property": "relaxed structure and formation energy", "method": {"name": "r²SCAN+U (U = 1.7 eV on Mn)", "program": "dft", "known_error": "On oxides and halides with a U in our tests, it missed measured formation enthalpies by 0.03 eV per atom and volumes by 1% on average. Its competing phases and elements may have used any of our builds. Put on one zero, their energies agreed within 0.13 meV per atom in nine of ten, but about one magnetic run in fifty ended in another state."}, "notes": ["A learned potential took the relaxation's first steps, and DFT finished it. No distortion of lower symmetry was looked for, except any that an order of spins or orbitals brings, so the crystal may be unstable against one.", "The hull is built from a list of measured and predicted phases of these elements, in the same method. Most of those were relaxed by a learned potential and then loosely by DFT, which in a few left the potential's cell as it was.", "The energies of the metals with a U, and of O₂, F₂ and Cl₂, each have a shift that is fitted to measured formation enthalpies.", "In our tests on fluorides of Cr and Co, the method favoured the metal's higher valence by about 0.2 eV per metal atom, which bears on the energy above the hull.", "A label such as F1 counts that element's sites, in the structure's order.", "The formation energy is relative to bcc Cs, hcp Zn, Mn's fitted energy and F₂'s fitted energy.", "Our list of phases has no other structure of this formula, so none was compared.", "Its gap is called direct or indirect in the zone of the magnetic cell, which is twice as large as the crystal's primitive cell and folds its bands.", "In our tests on five chlorides and bromides, the gap in r²SCAN with a U was up to 1.5 eV too narrow. We have tested no fluoride, whose gap may be several eV too narrow.", "r²SCAN+U can choose the wrong magnetic order, or give one to a crystal that really has none."], "caution": "Some of these results are doubtful; see the notes after them.", "structure": {"cell": {"a": 7.166, "b": 7.692, "c": 10.259}, "sites": [["Cs", "4e", 0, 0.25, 0.6214], ["Zn", "4c", 0.25, 0.25, 0.25], ["Mn", "4a", 0, 0, 0], ["F", "4e", 0, 0.25, 0.3238], ["F", "4e", 0, 0.25, 0.9216], ["F", "16j", 0.1872, 0.0563, 0.1198]], "relaxed_in": "r²SCAN+U (U = 1.7 eV on Mn)", "before_relaxation": {"source": "a calculated one from the Alexandria database", "space_group": "Imma", "cell": {"a": 7.299, "b": 7.81, "c": 10.446}, "sites": [["Cs", "4e", 0, 0.25, 0.6224], ["Zn", "4c", 0.25, 0.25, 0.25], ["Mn", "4a", 0, 0, 0], ["F", "4e", 0, 0.25, 0.3247], ["F", "4e", 0, 0.25, 0.9239], ["F", "16j", 0.1876, 0.0547, 0.1201]]}}, "values": {"formation_energy_eV_per_atom": -2.851, "energy_above_hull_meV_per_atom": 2, "band_gap_eV": 1.76, "gap_is_direct": true, "least_direct_gap_eV": 1.76, "density_g_per_cm3": 4.31, "volume_Å3_per_atom": 15.71, "magnetic_order": "antiferromagnetic", "kind_of_order_is_decided_in_this_method": true, "net_moment_μB_per_formula_unit": 0.0, "dimensions_of_bonding": 3, "is_polar": false, "nearest_neighbours_Å": {"Mn–F": 1.87, "Zn–F": 1.95, "Cs–F": 3.05}, "neighbours": {"Cs": "12 F at 3.05 to 3.66 Å [6 more F at 3.79 to 3.89 Å]", "Zn": "6 F (2 at 1.95 and 4 at 2.05 Å) [ZnF₆ octahedron, angles 87 to 93°]", "Mn": "6 F (4 at 1.87 and 2 at 2.08 Å) [MnF₆ octahedron, uneven bonds]", "F1": "2 Zn at 1.95 Å (134° apart) and 1 Cs at 3.05 Å", "F2": "2 Mn at 2.08 Å (135° apart) and 3 Cs (1 at 3.08 and 2 at 3.61 Å)", "F3": "1 Mn at 1.87 Å, 1 Zn at 2.05 Å (Mn–F–Zn 139°) and 1 Cs at 3.25 Å"}, "shortest_distances_of_other_pairs_Å": {"Zn–Zn": 3.58, "Zn–Mn": 3.67, "Mn–Mn": 3.85}, "lowest_mixture_of_other_formulas": [{"formula": "CsMnF4", "space_group": "P4/n", "share_of_atoms": 0.667, "formation_energy_eV_per_atom": -2.977, "structure_is_from": "the Materials Project"}, {"formula": "ZnF2", "space_group": "P4_2/mnm", "share_of_atoms": 0.333, "formation_energy_eV_per_atom": -2.605, "structure_is_from": "the Materials Project"}], "energy_above_that_mixture_meV_per_atom": 2}, "notes_on_the_results": {"notes": ["Through its 6 F, Zn shares corners with 2 Zn (Zn–F–Zn 134°) and 4 Mn. Through its 6 F, Mn shares corners with 4 Zn and 2 Mn (Mn–F–Mn 135°). That count leaves out Cs.", "Occupations of the d shells' natural orbitals, out of 1 for each spin, with U = 1.7 eV on Mn: Mn, majority 1.00, 0.99 × 3, 0.35 and minority 0.21, 0.14, 0.08, 0.06 × 2.", "The electrons with a U may settle in several states, and this is the lowest that a search found in this cell."]}, "run_times": {"relaxation_and_ground_state": ["The learned potential PET-OMat, first guess at the structure, which DFT may not use (18 atoms): 11 s on 4 vCPUs (AMD EPYC).", "r²SCAN+U single point, 9 runs (spin-polarised): from 11 s (18 atoms, 3×3×3 k-mesh, light settings) to 46 s (36 atoms, 12 k-points, light settings) on 4 vCPUs (Intel Xeon), summing to 4.0 min.", "r²SCAN+U single point, 6 runs (spin-polarised): from 8 s (36 atoms, 16 k-points, light settings) to 31 s (36 atoms, 72 k-points) on 16 vCPUs, summing to 84 s.", "r²SCAN+U search for the lowest filling of the orbitals, 2 runs (spin-polarised, light settings): 50 s (18 atoms, 2×2×2 k-mesh) and 82 s (36 atoms, 4 k-points) on 4 vCPUs (Intel Xeon).", "r²SCAN+U relaxation (18 atoms, 4×4×4 k-mesh, spin-polarised, 6 steps): 14 s on 16 vCPUs (AMD EPYC).", "r²SCAN+U single point with band energies, 2 runs (36 atoms, 72 k-points, spin-polarised): 21 s (bands at 15 k-points) and 33 s (bands at 43 k-points) on 16 vCPUs (AMD EPYC).", "Together these used 66 vCPU-minutes."]}}